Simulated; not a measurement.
{"formula": "NiSe2", "space_group": "Pnnm", "property": "surface energy and band edges", "of": {"face": "(0 1 0)", "termination": "Se, with Ni at 0.72 Å beneath it as cut"}, "method": {"name": "r²SCAN on a slab", "program": "dft", "known_error": "Magnets with a gap are untested, and on ten faces of other crystals ionisation energies were on average 0.8 eV too low in r²SCAN and 0.4 eV off in HSE06, and up to 1.7 and 1.1 too low."}, "notes": ["The slab was started in the crystal's magnetic order, and no other was tried at the face.", "The band edges are the crystal's own, and leave out the face's states in the gap.", "The moments are sizes, for each element's outermost atoms, however deep those lie. Each is within a sphere whose radius is about 0.4 of its atom's shortest bond, so a change in that bond at the face changes the value by that alone.", "The cut breaks 10.8 Ni–Se (2.49 to 2.51 Å) bonds per nm², for the two new faces together.", "The slab's atoms weren't shaken in DFT, so any distortion that orders the orbitals at the face may have been missed. In our tests with a U on six faces whose ions have a choice of orbitals, shaking lowered two surface energies, by 12 and 23%.", "The slab is bare and stoichiometric. A learned potential (PET-OMat) chose its cut and starting positions, from which r²SCAN relaxed it, with its middle held. A reconstruction may have been missed.", "The remaining notes are on the crystal's structure and ground state.", "r²SCAN's large moments can open a gap in a chalcogenide or pnictide of Fe, Co or Ni that is really a metal, as FeSe is, though a real gap may also be over twice as wide.", "r²SCAN can choose the wrong magnetic order, or give one to a crystal that really has none."], "caution": "The crystal's structure or ground state is in some doubt; see the notes after the results.", "structure": {"cell": {"a": 4.946, "b": 6.053, "c": 3.74}, "sites": [["Ni", "2a", 0, 0, 0], ["Se", "4g", 0.1948, 0.3817, 0]], "relaxed_in": "r²SCAN", "starting_structure": "a calculated one from the Materials Project", "slab": {"atoms": 72, "thickness_A": 18.2, "surface_cell": {"a": 4.95, "b": 14.96, "gamma": 90.0}}}, "values": {"surface_energy_J_per_m2": 0.49, "ionisation_energy_eV": 5.06, "electron_affinity_eV": 4.71, "gap_at_face_eV": 0.24, "empty_surface_states_below_conduction_bottom_eV": 0.12, "tensile_surface_stress_averaged_over_directions_N_per_m": 1.0, "outer_atoms_move_out_from_slab_middle_A": {"Se": -0.01}, "moment_within_spheres_of_topmost_atoms_μB": {"Ni": 1.11}, "their_moment_within_spheres_in_the_crystal_μB": {"Ni": 1.18}}, "ground_state": {"method": "r²SCAN", "program": "dft", "energy_above_hull_meV_per_atom": 0, "magnetic_order": "antiferromagnetic"}, "notes_on_the_results": {"notes": ["A calculation of the band edges in HSE06 failed.", "The remaining notes are on the crystal's structure and ground state.", "A non-collinear magnetic order, of which none was calculated, is likely to be lower.", "In its magnetic order, a distortion strains the crystal by up to 0.4% and shifts atoms by up to 0.03 Å, which is averaged out in the structure that is given."]}, "run_times": {"this_property": ["The learned potential PET-OMat, first guess at the structure, which DFT may not use (24 atoms): 8 s on 4 vCPUs (Intel Xeon).", "The learned potential PET-OMat, screening and relaxations of candidate slabs, 5 runs: from 47 s (at most 96 atoms, 1 face) to 4.3 min (at most 120 atoms, 5 faces) on 16 vCPUs, summing to 11 min.", "r²SCAN relaxation in a fixed cell, 9 runs (spin-polarised, cell with vacuum): from 98 s (72 atoms, 6 k-points, 5 steps) to 9.5 min (120 atoms, 15 k-points, 5 steps) on 16 vCPUs (AMD EPYC), summing to 41 min.", "r²SCAN single point, 10 runs (spin-polarised): from 39 s (24 atoms, 72 k-points) to 5.2 min (72 atoms, 40 k-points, cell with vacuum) on 16 vCPUs (AMD EPYC), summing to 22 min.", "r²SCAN single point, 2 runs (120 atoms, spin-polarised, cell with vacuum): 9.4 min (28 k-points) and 24 min (40 k-points) on 32 vCPUs (Intel Xeon).", "r²SCAN single point with band energies, 2 runs (spin-polarised): 24 s (24 atoms, 40 k-points, bands at 1 k-point) and 8.2 min (72 atoms, 12 k-points, bands at 18 k-points, cell with vacuum) on 16 vCPUs (AMD EPYC).", "r²SCAN single point with band energies (24 atoms, 18 k-points, bands at 1 k-point, spin-polarised): 28 s on 4 vCPUs (AMD EPYC).", "r²SCAN single point with band energies (120 atoms, 28 k-points, bands at 17 k-points, spin-polarised, cell with vacuum): 21 min on 32 vCPUs (Intel Xeon).", "HSE06 single point with band energies (24 atoms, 18 k-points, bands at 7 k-points, spin-polarised): 94 s on 32 vCPUs (AMD EPYC).", "HSE06 single point, with its SCF unconverged, 5 runs (spin-polarised, cell with vacuum): from 15 min (48 atoms, 8 k-points) to 2.1 h (72 atoms, 6 k-points) on 32 vCPUs, summing to 4.6 h.", "HSE06 single point, out of memory (72 atoms, 6 k-points, spin-polarised, cell with vacuum): 59 s on 16 vCPUs (AMD EPYC).", "Together these used 199 vCPU-hours.", "These runs were for 3 cuts of its faces together."]}}